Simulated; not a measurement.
{"formula": "Rb2AgHgF6", "space_group": "Fm-3m", "property": "magnetic moments under pressure", "method": {"name": "r²SCAN, from cells of slightly less and more volume with the shape and atoms relaxed, at 0 K", "program": "dft", "known_error": "In our tests of r²SCAN on three strongly magnetic metals, the net moment's fall with pressure was within 12% of the measured one in two of them, but three times too small in YFe₂, and in 29 crystals whose d ln m/d ln V was 1 or more, another meta-GGA found no magnetic order in half, and typically differed by a factor of two in the rest."}, "notes": ["The values leave out spin–orbit coupling.", "The remaining notes are on the crystal's structure and ground state.", "Without a U, r²SCAN can turn an insulating oxide or halide with moments into a metal.", "r²SCAN can give a metal moments that are too large, or that the real one lacks, and can choose the wrong order."], "caution": "Some of these results are doubtful; see the notes after them.", "structure": {"cell": {"a": 8.895}, "sites": [["Rb", "8c", 0.25, 0.25, 0.25], ["Ag", "4a", 0, 0, 0], ["Hg", "4b", 0.5, 0.5, 0.5], ["F", "24e", 0.2475, 0, 0]], "relaxed_in": "r²SCAN", "starting_structure": "a calculated one from the Open Quantum Materials Database"}, "values": {"log_moment_slope_with_log_volume": 0.96, "hydrostatic_bulk_modulus_GPa": 63.1}, "ground_state": {"method": "r²SCAN", "program": "dft", "energy_above_hull_meV_per_atom": 24, "magnetic_order": "antiferromagnetic"}, "notes_on_the_results": {"notes": ["With 2% less and more volume (steps of 0.02 in ln V), and the shape and atoms relaxed, in the same magnetic order, the pressure changes by +1.33 and −1.20 GPa, which is a bulk modulus of 63.1 GPa.", "The integral of the spin density's size, which is 0.08 μB per atom, changes by −1.94% when squeezed and by +1.89% when stretched, so d ln m/d ln V is 0.96.", "Its elastic constants didn't settle whether the structure is mechanically stable, and these results are for it with its symmetry kept.", "The remaining notes are on the crystal's structure and ground state.", "The Ag ions lie on a symmetry axis and, by a rough count from the net moment, may have their d level partly filled. Uniform strains that split it led to no clearly lower state, but no run started from a Jahn–Teller distortion that alternates from ion to ion. So r²SCAN could have missed a gap that needs such a distortion, or an order of the orbitals or charges."]}, "run_times": {"this_property": ["r²SCAN relaxation in a fixed cell, 5 runs (20 atoms, 256 k-points, spin-polarised): from 19 s to 55 s (both of those: 1 step) on 16 vCPUs (Intel Xeon), summing to 3.1 min."]}}